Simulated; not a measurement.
{"title": "On BaF₂(111), one Ba atom takes 1 CH₃ in exchange for the surface's halide", "sort": "ligand exchange", "process": "A model of a step in thermal atomic layer etching. Materials and reagents are varied systematically, so this pair needn't be a known or workable etch.", "surface": "BaF₂(111). The reacting atom is one of the top Ba atoms, chosen for its low coordination. It starts with 7 F as neighbours, of which no F is terminal.", "notation": "Each energy is that of its equation's right side less the left, so it's negative where energy is released. What isn't in square brackets is a gas.", "series": [{"series": "On fluorides and fluorinated surfaces, a metal atom takes 1 CH₃ in exchange for the surface's halide", "what_changes": "the surface", "here": "BaF₂(111)"}, {"series": "On the (111) face of a fluorite difluoride, a metal atom takes 1 CH₃ in exchange for the surface's halide", "what_changes": "the compound", "here": "BaF₂"}, {"series": "On BaF₂(111), one Ba atom takes 1 of an anionic ligand in exchange for the surface's halide", "what_changes": "the ligand", "here": "CH₃"}, {"series": "On BaF₂(111), one Ba atom takes one CH₃ after another", "what_changes": "their number", "here": 1}], "method": {"slab": "The slab was cut from the crystal, at r²SCAN+rVV10's lattice, as a stoichiometric and nonpolar one whose ending the learned potential PET-MAD chose. Both its sides were relaxed in r²SCAN+rVV10 before its lowest atoms were held. For this record DFT relaxed all but the 18 held atoms of the slab's 81 (Ba₂₇F₅₄), in a periodic cell of 13.07 by 13.07 Å at 60° (1.48 nm²) that is 27.5 Å high.", "dft": "Plane-wave PAW DFT in our DFT code, with a cutoff of 570 eV (around which the plane waves fade out), the Γ point alone, Gaussian smearing of 0.02 eV and a dipole correction. Each gas is one molecule in a box, at the same cutoff. Structures were converged on r²SCAN+rVV10's own forces, to 0.03 eV/Å unless a doubt says otherwise, by our optimiser, in which a learned potential only chooses the next point. Each energy is then a single point with a search for lower electronic states, magnetic ones included. The values in HSE06-D3(BJ), rev-vdW-DF2, RPBE and ωB97M-V are such single points on r²SCAN+rVV10's structures, and not those methods' own minima or saddles. RPBE has no dispersion term, so can put a state that dispersion binds, as it does a large adsorbed molecule, far too high.", "search": "Each changed surface was searched with the potential PET-MAD-S 1.6, learned from r²SCAN without spin, with D3(BJ) added, in 144 to 480 relaxations from random starts, short hot dynamics, ligands placed anew and hops of anions. Only forms in which every ligand is whole and bonded to the reacting atom, and no other metal atom has moved by over 1.6 Å, were counted. Those counts include a deeper search, from new starts and with more moves of anions, for the surface without its Ba atom and 2 F. The vacancy was also searched without the limit on moves, which gained 0.1 eV at most. Molecules' shapes and spins were searched with the learned potential OrbMol-v2. DFT relaxed the lowest one or few of each, and its own lowest is given. A lower form may exist.", "crystal": "The bulk crystal is BaF₂ in the space group Fm-3m, relaxed in r²SCAN+rVV10, with a 6×6×6 mesh of k-points."}, "known_errors": ["This sort missed our check against the temperatures at which chlorosilanes and TiCl₄ begin to etch fluoride powders, which tests only an order. Over 17 cases, the energy of an atom's whole removal from one flat face in r²SCAN+rVV10 put 28 of 38 like pairs (74%) in the measured order, where the mark was 75% and chance gives 50%. Those cases rest on seven slabs, and no other ligand or sort of surface was tested.", "A search with twice the effort and another seed led DFT to a form of one of the changed surfaces over 0.1 eV lower in 11 of 46 repeated cases (by up to 1.33 eV). Those repeats were made without any deeper search. On halides, slabs with 1.5 to 2.1 times the atoms changed 12 cases' energies by 0.076 eV on average (2.1% of their mean size), and by at most 0.22. VASP, on the same structures and where it found the same total moments, changed 26 cases' energies by 0.035 eV on average (1.3% of their mean size), and by at most 0.18. A finer k-mesh changed 24 cases' energies by 0.007 eV on average (0.2% of their mean size), and by at most 0.08.", "With two or more ligands on the atom, one search alone can miss a far lower form. ", "Molecules and crystals passed our check of the changes between like cases, against measured or tabulated enthalpies, which include the vibrations that these energies lack. r²SCAN+rVV10's mean errors, with their shares of the enthalpies' mean size, were 0.17 eV (5%) for 19 sublimations of halides, 0.10 eV (9%) for 13 gaseous dimers and adducts, 0.31 eV (33%) for 9 gas reactions that each exchange two to four F for Cl (half of it from InF₃ alone) and 0.33 eV (35%) for 4 reactions that form gaseous acetylacetonates. In the first two groups its values mostly lie above the enthalpies. On r²SCAN+rVV10's structures the four shares were 4, 8, 50 and 52% in HSE06-D3(BJ); 11, 10, 39 and 46% in rev-vdW-DF2; 43, 42, 41 and 53% in RPBE; 4, 5, 35 and 24% in ωB97M-V.", "Energies are electronic ones, extrapolated to no smearing, with no zero-point, thermal or entropy terms and no spin–orbit coupling. They hold for this slab and coverage, and the slab's size wasn't varied for this case.", "These are differences between minima. No barrier was calculated, nor any decomposition of the ligands, and each gas is the one written molecule, though some would condense or form larger ones."], "values": [{"quantity": "energy to take up the last ligand from its acid", "definition": "[the starting surface] + CH₄ → [the surface with 1 CH₃ on its Ba atom and 1 F fewer] + HF", "eV": {"r²SCAN+rVV10": 3.18, "HSE06-D3(BJ)": 3.03, "rev-vdW-DF2": 3.13, "RPBE": 3.21, "ωB97M-V": 3.1}, "agreement": "The 4 methods with dispersion agree on the sign, and span 0.15 eV, or 5% of r²SCAN+rVV10's value. RPBE, without dispersion, has the same sign as r²SCAN+rVV10."}, {"quantity": "energy for the atom to leave with its ligands", "definition": "[the surface with 1 CH₃ on its Ba atom and 1 F fewer] → [the surface without its Ba atom and 2 F] + BaF(CH₃)", "eV": {"r²SCAN+rVV10": 5.72, "HSE06-D3(BJ)": 5.63, "rev-vdW-DF2": 5.21, "RPBE": 3.88, "ωB97M-V": 5.96}, "agreement": "The 4 methods with dispersion agree on the sign, and span 0.75 eV, or 13% of r²SCAN+rVV10's value. RPBE, without dispersion, has the same sign as r²SCAN+rVV10."}, {"quantity": "energy for the atom to leave as its plain halide", "definition": "[the starting surface] → [the surface without its Ba atom and 2 F] + BaF₂", "eV": {"r²SCAN+rVV10": 5.99, "HSE06-D3(BJ)": 5.87, "rev-vdW-DF2": 5.5, "RPBE": 4.29, "ωB97M-V": 6.19}, "agreement": "The 4 methods with dispersion agree on the sign, and span 0.69 eV, or 12% of r²SCAN+rVV10's value. RPBE, without dispersion, has the same sign as r²SCAN+rVV10."}, {"quantity": "energy of the whole removal from this site", "definition": "[the starting surface] + CH₄ → [the surface without its Ba atom and 2 F] + BaF(CH₃) + HF", "eV": {"r²SCAN+rVV10": 8.9, "HSE06-D3(BJ)": 8.66, "rev-vdW-DF2": 8.34, "RPBE": 7.09, "ωB97M-V": 9.06}, "agreement": "The 4 methods with dispersion agree on the sign, and span 0.72 eV, or 8% of r²SCAN+rVV10's value. RPBE, without dispersion, has the same sign as r²SCAN+rVV10."}, {"quantity": "energy of the whole removal from the bulk crystal", "definition": "[one Ba atom's share of the bulk crystal] + CH₄ → BaF(CH₃) + HF", "eV": {"r²SCAN+rVV10": 6.96, "HSE06-D3(BJ)": 6.81, "rev-vdW-DF2": 6.53, "RPBE": 5.58, "ωB97M-V": 7.01}, "agreement": "The 4 methods with dispersion agree on the sign, and span 0.48 eV, or 7% of r²SCAN+rVV10's value. RPBE, without dispersion, has the same sign as r²SCAN+rVV10."}, {"quantity": "energy to take up the last ligand from another reagent", "definition": "[the starting surface] + Al(CH₃)₃ → [the surface with 1 CH₃ on its Ba atom and 1 F fewer] + AlF(CH₃)₂", "eV": {"r²SCAN+rVV10": 1.01, "HSE06-D3(BJ)": 0.99, "rev-vdW-DF2": 1.02, "RPBE": 1.15, "ωB97M-V": 0.99}, "agreement": "The 4 methods with dispersion agree on the sign, and span 0.03 eV, or 3% of r²SCAN+rVV10's value. RPBE, without dispersion, has the same sign as r²SCAN+rVV10."}, {"quantity": "energy of the whole removal from this site by that reagent", "definition": "[the starting surface] + Al(CH₃)₃ → [the surface without its Ba atom and 2 F] + BaF(CH₃) + AlF(CH₃)₂", "eV": {"r²SCAN+rVV10": 6.73, "HSE06-D3(BJ)": 6.62, "rev-vdW-DF2": 6.24, "RPBE": 5.03, "ωB97M-V": 6.94}, "agreement": "The 4 methods with dispersion agree on the sign, and span 0.70 eV, or 10% of r²SCAN+rVV10's value. RPBE, without dispersion, has the same sign as r²SCAN+rVV10."}], "states": {"about": "All of these are r²SCAN+rVV10's, unless a key names another method. An atom's number is its place in the cell, and a bonded neighbour is any atom within about 1.3 times the sum of the covalent radii. A slab's gap and edges are those of the whole thin slab at its k-points, surface states and underside included, so they aren't the material's own. Where a molecule has no bound empty level, its LUMO is a state of its box. The dipole is the whole cell's, and is positive where its positive end is on top. Numbers differ from state to state. Positions are those of the reacting atom, its ligands and their bonded neighbours, or of the atoms around a vacancy, with the vacuum along +z.", "each": [{"state": "the starting surface", "formula": "Ba₂₇F₅₄", "bonded_neighbours_Å": {"Ba26": "F46 2.64, F64 2.64, F66 2.64, F72 2.64, F37 2.67, F51 2.67, F59 2.68"}, "bonds_that_tie_it_to_the_surface_Å": {"Ba26": [2.64, 2.64, 2.64, 2.64, 2.67, 2.67, 2.68]}, "bader_charges_e": {"Ba26": 1.72}, "gap_eV": {"r²SCAN+rVV10": 6.94, "HSE06-D3(BJ)": 7.97}, "band_edges_from_the_vacuum_eV": {"r²SCAN+rVV10": {"highest_filled": -7.68, "lowest_empty": -0.74}, "HSE06-D3(BJ)": {"highest_filled": -8.71, "lowest_empty": -0.74}}, "dipole_e_Å": 0.0, "positions_Å": "Ba26 4.36 7.55 13.90; F37 2.18 8.80 12.99; F46 4.36 7.55 11.26; F51 6.54 8.80 12.99; F59 4.36 5.03 12.99; F64 4.36 10.06 14.69; F66 2.18 6.29 14.70; F72 6.53 6.29 14.69"}, {"state": "the surface with 1 CH₃ on its Ba atom and 1 F fewer", "formula": "Ba₂₇CH₃F₅₃", "bonded_neighbours_Å": {"Ba26": "F64 2.63, F66 2.63, F46 2.64, F37 2.66, F51 2.67, F59 2.67, C81 3.01"}, "bonds_that_tie_it_to_the_surface_Å": {"Ba26": [2.63, 2.63, 2.64, 2.66, 2.67, 2.67]}, "ligands'_bonds_to_metal_atoms_Å": ["CH₃: C81–Ba19 3.00, C81–Ba20 3.01, C81–Ba26 3.01"], "rise_from_its_starting_place_Å": 0.0, "bader_charges_e": {"Ba26": 1.69, "C81": -0.53, "sum over the ligands": -0.79}, "gap_eV": {"r²SCAN+rVV10": 3.81, "HSE06-D3(BJ)": 4.37}, "band_edges_from_the_vacuum_eV": {"r²SCAN+rVV10": {"highest_filled": -4.73, "lowest_empty": -0.92}, "HSE06-D3(BJ)": {"highest_filled": -5.29, "lowest_empty": -0.92}}, "dipole_e_Å": -0.17, "positions_Å": "Ba19 6.54 3.75 13.90; Ba20 8.73 7.56 13.90; Ba26 4.34 7.56 13.89; F37 2.17 8.81 12.99; F46 4.35 7.55 11.26; F51 6.54 8.77 13.00; F59 4.38 5.04 13.00; F64 4.35 10.06 14.68; F66 2.18 6.29 14.68; C81 6.53 6.29 15.50; H82 5.67 5.79 15.98; H83 7.40 5.79 15.99; H84 6.53 7.29 15.98"}, {"state": "CH₄", "formula": "CH₄", "bonded_neighbours_Å": {"H1": "C2 1.09"}, "bader_charges_e": {"H1": -0.01, "C2": 0.02}}, {"state": "HF", "formula": "HF", "bonded_neighbours_Å": {"H1": "F2 0.92"}, "bader_charges_e": {"H1": 0.72, "F2": -0.72}}, {"state": "the surface without its Ba atom and 2 F", "formula": "Ba₂₆F₅₂", "other_starts_relaxed_by_dft_lie_higher_by_eV": [0.3, 0.53], "bonded_neighbours_Å": {"F36": "Ba22 2.51, Ba24 2.61, Ba5 2.62", "F50": "Ba20 2.52, Ba26 2.61, Ba12 2.62", "F58": "Ba25 2.57, Ba19 2.57, Ba16 2.67", "F45": "Ba16 2.54, Ba5 2.54, Ba12 2.54", "F62": "Ba24 2.49, Ba26 2.49", "Ba22": "F36 2.51, F52 2.56, F28 2.57, F65 2.59, F43 2.64, F67 2.64", "Ba20": "F50 2.52, F52 2.55, F51 2.57, F64 2.59, F69 2.64, F67 2.64", "Ba25": "F56 2.52, F61 2.56, F58 2.57, F63 2.59, F66 2.63, F43 2.64"}, "gap_eV": {"r²SCAN+rVV10": 5.94, "HSE06-D3(BJ)": 6.9}, "dipole_e_Å": 0.22, "positions_Å": "Ba20 8.79 7.68 13.81; Ba22 13.00 7.68 13.81; Ba25 15.29 3.61 13.82; F36 15.06 8.87 12.99; F45 17.43 7.53 10.93; F50 6.73 8.87 12.99; F58 17.43 4.80 13.03; F62 17.43 10.73 15.13"}, {"state": "BaF(CH₃)", "formula": "BaCH₃F", "bonded_neighbours_Å": {"Ba1": "F2 2.19, C3 2.64"}, "bader_charges_e": {"Ba1": 1.53, "F2": -0.81, "C3": -0.51}, "homo_lumo_gap_eV": {"r²SCAN+rVV10": 2.75, "HSE06-D3(BJ)": 2.96}, "positions_Å": "Ba1 8.51 7.48 7.03; F2 6.48 6.66 6.96; C3 8.47 9.98 7.88; H4 8.25 10.05 8.96; H5 9.41 10.54 7.74; H6 7.69 10.57 7.39"}, {"state": "BaF₂", "formula": "BaF₂", "bonded_neighbours_Å": {"Ba1": "F3 2.21, F2 2.21"}, "bader_charges_e": {"Ba1": 1.63, "F3": -0.81}}, {"state": "Al(CH₃)₃", "formula": "AlC₃H₉", "bonded_neighbours_Å": {"Al1": "C2 1.95, C10 1.95, C6 1.95"}, "bader_charges_e": {"Al1": 2.35, "C10": -0.75}}, {"state": "AlF(CH₃)₂", "formula": "AlC₂H₆F", "bonded_neighbours_Å": {"Al1": "F2 1.66, C3 1.94, C7 1.94"}, "bader_charges_e": {"Al1": 2.41, "F2": -0.89, "C7": -0.77}}]}, "run_times": ["r²SCAN+rVV10 relaxation in our DFT code, with the learned potential PET-MAD choosing the steps, 8 runs (78 to 84 atoms): 27 to 98 s each on 16 vCPUs (AMD EPYC, Intel Xeon).", "r²SCAN+rVV10 single point in our DFT code, with a search for lower electronic states, 8 runs (78 to 84 atoms): 38 to 119 s each on 16 vCPUs (AMD EPYC).", "search for low forms with the learned potential PET-MAD and D3(BJ), 5 runs (78 to 84 atoms): 609 to 1,252 s each on 16 vCPUs (AMD EPYC, Intel Xeon).", "search for low forms with the learned potential PET-MAD and D3(BJ) (81 atoms): 1,353 s on 32 vCPUs (AMD EPYC).", "rev-vdW-DF2 single point in our DFT code, with a search for lower electronic states, 4 runs (78 to 84 atoms): 28 to 49 s each on 16 vCPUs (AMD EPYC).", "RPBE single point in our DFT code, with a search for lower electronic states, 4 runs (78 to 84 atoms): 19 to 45 s each on 16 vCPUs (AMD EPYC).", "HSE06-D3(BJ) single point in our DFT code, with a search for lower electronic states, 2 runs (78 to 81 atoms): 11 to 14 s each on one H200.", "ωB97M-V single point in our DFT code, with a search for lower electronic states, 3 runs (78 to 81 atoms): 24 to 29 s each on one H200.", "HSE06-D3(BJ) single point in our DFT code, with a search for lower electronic states, 2 runs (78 to 84 atoms): 15 to 24 s each on one H100.", "ωB97M-V single point in our DFT code, with a search for lower electronic states (84 atoms): 30 s on one H100.", "search for a molecule's low forms with the learned potential OrbMol-v2, 6 runs (2 to 13 atoms): 9 to 18 s each on 8 vCPUs (AMD EPYC).", "r²SCAN+rVV10 relaxation of a molecule in our DFT code, with the learned potential OrbMol-v2 choosing the steps, 6 runs (2 to 13 atoms): 12 to 28 s each on 16 vCPUs (AMD EPYC).", "r²SCAN+rVV10 single point of a molecule in our DFT code, with a search for lower electronic states, 6 runs (2 to 13 atoms): 32 to 155 s each on 8 vCPUs (AMD EPYC, Intel Xeon).", "rev-vdW-DF2 single point of a molecule in our DFT code, with a search for lower electronic states, 6 runs (2 to 13 atoms): 18 to 33 s each on 8 vCPUs (AMD EPYC).", "RPBE single point of a molecule in our DFT code, with a search for lower electronic states, 6 runs (2 to 13 atoms): 9 to 19 s each on 8 vCPUs (AMD EPYC).", "HSE06-D3(BJ) single point of a molecule in our DFT code, with a search for lower electronic states, 6 runs (2 to 13 atoms): 19 to 70 s each on 8 vCPUs (AMD EPYC, Intel Xeon).", "ωB97M-V single point of a molecule in our DFT code, with a search for lower electronic states, 3 runs (2 to 5 atoms): 58 to 72 s each on 8 vCPUs (AMD EPYC).", "a run of our DFT code that needed more memory, 3 runs (6 to 13 atoms): 31 to 59 s each on 8 vCPUs (AMD EPYC).", "ωB97M-V single point of a molecule in our DFT code, with a search for lower electronic states (6 atoms): 20 s on one H100.", "ωB97M-V single point of a molecule in our DFT code, with a search for lower electronic states, 2 runs (10 to 13 atoms): 19 s each on one H200.", "r²SCAN+rVV10 single point of the bulk crystal in our DFT code, with a search for lower electronic states (3 atoms): 4 s on 16 vCPUs (AMD EPYC).", "rev-vdW-DF2 single point of the bulk crystal in our DFT code, with a search for lower electronic states (3 atoms): 3 s on 16 vCPUs (AMD EPYC).", "RPBE single point of the bulk crystal in our DFT code, with a search for lower electronic states (3 atoms): 4 s on 16 vCPUs (AMD EPYC).", "HSE06-D3(BJ) single point of the bulk crystal in our DFT code, with a search for lower electronic states (3 atoms): 32 s on 16 vCPUs (AMD EPYC).", "ωB97M-V single point of the bulk crystal in our DFT code, with a search for lower electronic states (3 atoms): 19 s on one H200."]}